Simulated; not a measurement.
{"formula": "K2Cu2TiS4", "space_group": "P4_2/mcm", "property": "orbital make-up of the electronic states", "method": {"name": "r²SCAN, with Löwdin's projections of the states", "program": "our DFT code", "known_error": "In our tests on 61 crystals, our DFT code and VASP agreed within 0.05 eV on a centre and 1 point on a share nine times in ten, but another choice of orbitals often changes a share by 10 to 60% of itself, and typically moves a centre by 0.1 eV, or by 0.3 for an early metal's d and 0.7 for a metal's p."}, "notes": ["Our DFT code projects the states on free atoms' orbitals, made orthogonal by Löwdin's method, and our own script averages over energy, so counts and shares are approximate.", "A shell's centre is the mean energy of the middle 80% of its filled states, over all its element's atoms, and its marks are the means around their 10% and 90% points. Its count includes its share of the bonds, so a formally empty shell has one too.", "Energies are from the valence-band top, and states are counted down to −12 eV, or −17 for K 3p, Ti 3d and S 3p. A shell may have gaps between its marks, so its centre is a mean and needn't be a level. Weight in a distant band can pull a mark far out, and the centre too.", "The shares of the highest filled and the lowest empty state are means over any states that are degenerate with them. Those within 0.3 eV can differ, since a flatter band nearby can outweigh that state.", "The rest of the states lies in shells that aren't named, such as most elements' outer s, or in no orbital, as between the atoms. Most metals' empty p shells aren't projected on, so their neighbours' counts and shares take in part of that weight.", "The remaining notes are on the crystal's structure and ground state.", "r²SCAN puts Cu's and Ag's filled d levels too high, so such a compound's gap is typically 0.6 to 1.1 eV too narrow, and can close."], "structure": {"cell": {"a": 5.532, "c": 12.866}, "sites": [["K", "4i", 0.2589, 0.2589, 0], ["Cu", "4e", 0, 0.5, 0.25], ["Ti", "2b", 0, 0, 0.25], ["S", "8o", 0.2398, 0.2398, 0.3498]], "relaxed_in": "r²SCAN", "starting_structure": "a calculated one from the Materials Project"}, "values": {"filled_shells": {"K 3p": {"electrons_per_atom": 6.0, "centre_eV": -14.08, "lower_mark_eV": -14.2, "upper_mark_eV": -13.9}, "Cu 3d": {"electrons_per_atom": 9.7, "centre_eV": -1.91, "lower_mark_eV": -3.7, "upper_mark_eV": -0.6}, "Ti 3d": {"electrons_per_atom": 2.9, "centre_eV": -2.7, "lower_mark_eV": null, "upper_mark_eV": -0.8}, "S 3p": {"electrons_per_atom": 4.9, "centre_eV": -3.04, "lower_mark_eV": -4.6, "upper_mark_eV": -0.7}}, "shares_within_0.3_eV_of_the_valence_band_top_percent": {"S 3p": 53, "Cu 3d": 41, "Ti 3d": 3, "the rest": 3}, "shares_within_0.3_eV_of_the_conduction_band_bottom_percent": {"Ti 3d": 64, "S 3p": 16, "Cu 3d": 3, "the rest": 16}, "shares_of_the_highest_filled_state_percent": {"S 3p": 54, "Cu 3d": 44, "the rest": 2}, "shares_of_the_lowest_empty_state_percent": {"Ti 3d": 56, "S 3p": 15, "the rest": 29}}, "ground_state": {"method": "r²SCAN", "program": "our DFT code", "energy_above_hull_meV_per_atom": 0, "magnetic_order": "none"}, "notes_on_the_results": {"notes": ["Part of Ti 3d lies far down, among the s bands, which pull its lower mark down to −7.3 eV, so that isn't given as a value.", "The highest energy at which K 3p holds most of the states is −13.91 eV, and the next band begins 0.35 eV above that."]}, "run_times": {"this_property": ["Our DFT code, r²SCAN single point with density of states (18 atoms, 75 k-points, 500-point k-mesh for the density of states): 32 s on 16 vCPUs (Intel Xeon)."]}}